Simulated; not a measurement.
{"formula": "SrHgBe2F8", "space_group": "C2/m", "property": "spin–orbit splittings at the band edges", "method": {"name": "r²SCAN with spin–orbit coupling", "program": "dft", "known_error": "In our tests on 11 semiconductors with no atom heavier than tellurium, r²SCAN's split-off energies were typically 5% under the measured ones (in Carrier and Wei, arXiv:cond-mat/0403409), while its gaps are usually too narrow, and its spin splittings have had only one test against measurement (Sakano et al., arXiv:1205.3005)."}, "notes": ["The bands, and so the gap, were made self-consistent with spin–orbit coupling, with no atom moved.", "The crystal has an inversion, which with time reversal keeps every level twofold, so no band's spins are split.", "Coordinates of k are in the reciprocal axes of the conventional cell.", "The remaining notes are on the crystal's structure and ground state.", "The gap of a halide in r²SCAN is typically 25 to 35% too narrow, by our tests.", "With spin–orbit coupling a gap in r²SCAN is usually too narrow, so it needn't be nearer the real one than the gap without."], "values": {"r²SCAN_gap_without_the_coupling_eV": 4.14, "r²SCAN_gap_with_the_coupling_eV": 4.03, "valence_top_at": "zone-boundary point k = (0.5, 0.5, −0.5)", "conduction_bottom_at": "Γ", "valence_spin_splitting_meV": 0, "valence_spin_splitting_coefficient_α_eV_Å": 0, "conduction_spin_splitting_meV": 0, "conduction_spin_splitting_coefficient_α_eV_Å": 0}, "structure": {"cell": {"a": 7.626, "b": 5.334, "c": 7.969, "beta": 92.83}, "sites": [["Sr", "2a", 0, 0, 0], ["Hg", "2c", 0, 0, 0.5], ["Be", "4i", 0.3951, 0, 0.7441], ["F", "4i", 0.2831, 0, 0.5769], ["F", "4i", 0.3062, 0, 0.9146], ["F", "8j", -0.0084, 0.2584, 0.2566]], "relaxed_in": "r²SCAN", "starting_structure": "a calculated one from the Alexandria database"}, "ground_state": {"method": "r²SCAN", "program": "dft", "energy_above_hull_meV_per_atom": 48, "magnetic_order": "none"}, "notes_on_the_results": {"notes": ["Without the coupling, neither edge is a threefold level that lies clear of the other bands, so no split-off energy is given."]}, "run_times": {"this_property": ["r²SCAN+SOC single point with band energies (12 atoms, 64 k-points, with a search for the band edges over many further k-points): 15 s on 16 vCPUs (Intel Xeon)."]}}